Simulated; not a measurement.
{"formula": "C29H20CoN2O3P", "space_group": "C2", "property": "relaxed structure and formation energy", "method": {"name": "r²SCAN+rVV10", "program": "dft", "known_error": "On molecular and organic crystals with hydrogen in our tests, none with a Hubbard U, it put 14 formation energies 0.1 eV per atom below their measured enthalpies, and made volumes 5% too small, on average. Its competing phases and elements may have used any of our builds. Put on one zero, their energies agreed within 0.13 meV per atom in nine of ten, but about one magnetic run in fifty ended in another state."}, "notes": ["The hull is built from a list of measured and predicted phases of these elements, in the same method. Most of those were relaxed by a learned potential and then loosely by DFT, which in a few left the potential's cell as it was.", "In our tests the cohesive energies of 22 transition metals missed by 0.4 eV per atom on average, and a compound carries its elements' errors in proportion.", "The formation energy leaves out zero-point energy, which matters with so much hydrogen.", "The cohesive energy is relative to free atoms, and not to free molecules.", "An organic compound can lie far above the hull and still keep, since its bonds change only over high barriers.", "The groups are judged by their atoms' distances, and leave out bonds to metals.", "A label such as H1 counts that element's sites, in the structure's order.", "Our list of phases has no other structure of this formula, so none was compared.", "In a crystal of molecules, the gap in r²SCAN+rVV10 was typically 35 to 45% narrower than by G₀W₀ in our tests."], "structure": {"cell": {"a": 18.188, "b": 7.065, "c": 12.956, "beta": 134.34}, "sites": [["N", "4c", 0.2237, -0.0073, 0.155], ["H", "4c", 0.048, 0.8056, 0.8097], ["H", "4c", 0.1038, 0.6003, 0.7205], ["H", "4c", 0.1132, 0.0282, 0.5085], ["H", "4c", 0.1044, 0.2743, 0.8035], ["H", "4c", 0.1321, 0.7916, 0.3045], ["H", "4c", 0.1719, 0.3506, 0.0504], ["H", "4c", 0.2014, 0.3678, 0.5986], ["H", "4c", 0.2599, 0.8289, 0.7055], ["H", "4c", 0.2469, 0.0665, 0.9974], ["H", "4c", 0.2572, 0.5766, 0.5103], ["Co", "2a", 0, 0.9846, 0], ["C", "2a", 0, 0.7324, 0], ["C", "4c", 0.0067, 0.7101, 0.2799], ["C", "4c", 0.025, 0.5944, 0.6708], ["C", "4c", 0.0335, 0.1158, 0.1443], ["C", "4c", 0.0453, 0.4677, 0.4425], ["C", "4c", 0.101, 0.1674, 0.6448], ["C", "4c", 0.1081, 0.7024, 0.3447], ["C", "4c", 0.1442, 0.0398, 0.6164], ["C", "4c", 0.1379, 0.1762, 0.7817], ["C", "4c", 0.1378, 0.9853, 0.0949], ["C", "4c", 0.147, 0.4618, 0.5084], ["C", "4c", 0.1781, 0.5803, 0.4593], ["C", "4c", 0.2192, 0.0609, 0.8914], ["C", "4c", 0.2263, 0.9277, 0.7268], ["C", "4c", 0.2359, 0.4395, 0.1357], ["P", "2b", 0, 0.3175, 0.5], ["O", "2a", 0, 0.5706, 0], ["O", "4c", 0.0561, 0.2022, 0.2377]], "relaxed_in": "r²SCAN+rVV10", "before_relaxation": {"source": "a measured one from the Crystallography Open Database", "space_group": "C2", "cell": {"a": 18.283, "b": 7.343, "c": 13.042, "beta": 134.28}, "sites": [["N", "4c", 0.2237, 0, 0.155], ["H", "4c", 0.0397, 0.7889, 0.7895], ["H", "4c", 0.0912, 0.6003, 0.7053], ["H", "4c", 0.1095, 0.0328, 0.5172], ["H", "4c", 0.1125, 0.2704, 0.8003], ["H", "4c", 0.1281, 0.7734, 0.3144], ["H", "4c", 0.1915, 0.3596, 0.0723], ["H", "4c", 0.1916, 0.3735, 0.5803], ["H", "4c", 0.2424, 0.8417, 0.6969], ["H", "4c", 0.2425, 0.0727, 0.9789], ["H", "4c", 0.2438, 0.5688, 0.4992], ["Co", "2a", 0, 0.9892, 0], ["C", "2a", 0, 0.7439, 0], ["C", "4c", 0.0071, 0.705, 0.2858], ["C", "4c", 0.0237, 0.5918, 0.6655], ["C", "4c", 0.0335, 0.1146, 0.1455], ["C", "4c", 0.0445, 0.4651, 0.4421], ["C", "4c", 0.1002, 0.1736, 0.6426], ["C", "4c", 0.1068, 0.6953, 0.3476], ["C", "4c", 0.1378, 0.0429, 0.6118], ["C", "4c", 0.1389, 0.1833, 0.7793], ["C", "4c", 0.1391, 0.9916, 0.0957], ["C", "4c", 0.1447, 0.4573, 0.5051], ["C", "4c", 0.1755, 0.5733, 0.4569], ["C", "4c", 0.2161, 0.0661, 0.8853], ["C", "4c", 0.2157, 0.9282, 0.7177], ["C", "4c", 0.245, 0.439, 0.1452], ["P", "2b", 0, 0.32, 0.5], ["O", "2a", 0, 0.5881, 0], ["O", "4c", 0.0554, 0.194, 0.2386]]}}, "values": {"formation_energy_eV_per_atom": -0.033, "energy_above_hull_meV_per_atom": 290, "cohesive_energy_eV_per_atom": 5.34, "band_gap_eV": 3.59, "gap_is_direct": false, "least_direct_gap_eV": 3.64, "density_g_per_cm3": 1.49, "volume_Å3_per_atom": 10.63, "magnetic_order": "none", "covalent_groups_of_non_metals_per_formula_unit": {"CN": 2, "C24H20P": 1, "CO": 3}, "dimensions_of_bonding": 0, "is_polar": true, "nearest_neighbours_Å": {"H–C": 1.08, "C–O": 1.14, "N–C": 1.16, "C–C": 1.38, "Co–C": 1.77, "C–P": 1.79}, "neighbours": {"N": "1 C at 1.16 Å", "H1, H2, H3, H4, H5, H6, H7, H8, H9 and H10": "1 C at 1.08 to 1.09 Å", "Co": "5 C (2 at 1.77, 1 at 1.78 and 2 at 1.87 Å) [CoC₅ trigonal bipyramid]", "C1 and C4": "1 O at 1.14 to 1.15 Å and 1 Co at 1.77 to 1.78 Å (O–C–Co 179 to 180°)", "C2, C3, C7, C8, C9, C11, C12, C13, C14 and C15": "1 H at 1.08 to 1.09 Å and 2 C at 1.38 to 1.40 Å (C–C–C 119 to 121°)", "C5 and C6": "2 C at 1.39 to 1.40 Å (120 to 121° apart) and 1 P at 1.79 Å", "C10": "1 N at 1.16 Å and 1 Co at 1.87 Å (N–C–Co 178°)", "P": "4 C at 1.79 Å", "O1 and O2": "1 C at 1.14 to 1.15 Å"}, "lowest_mixture_of_other_formulas": [{"formula": "C", "share_of_atoms": 0.465}, {"formula": "CH4", "space_group": "I-43m", "share_of_atoms": 0.262, "formation_energy_eV_per_atom": -0.258, "structure_is_from": "the Materials Project"}, {"formula": "(NH4)7(HPO4)2(PO4)", "space_group": "P2_1", "share_of_atoms": 0.232, "formation_energy_eV_per_atom": -1.047, "structure_is_from": "the Materials Project"}, {"formula": "NH3", "space_group": "P2_13", "share_of_atoms": 0.018, "formation_energy_eV_per_atom": -0.365, "structure_is_from": "the Materials Project"}, {"formula": "Co2P", "space_group": "Fm-3m", "share_of_atoms": 0.013, "formation_energy_eV_per_atom": -0.465, "structure_is_by_analogy": true}, {"formula": "Co", "share_of_atoms": 0.009}], "energy_above_that_mixture_meV_per_atom": 290}, "measured": ["Measured at 100 K: a = 18.283 Å, b = 7.343 Å, c = 13.042 Å and β = 134.28° (Chem.Commun., 2013; COD 7109588). The relaxed volume is 5.0% smaller. In the measured cell, the relaxed fractional coordinates put every atom but H within 0.14 Å of its measured place, and every H within 0.27 Å. A measured place of H is often rough, above all where it was found with X-rays, which hardly see H and put it too near the atom that it is bonded to."], "notes_on_the_results": {"notes": ["DFT reaches this structure both by itself and after a learned potential has taken the relaxation's first steps. No distortion of lower symmetry was looked for, except any that an order of spins or orbitals brings, so the crystal may be unstable against one.", "Its volume ends 5% smaller than in the measured structure from which it began. The calculation leaves out thermal and zero-point expansion.", "The strongest bonds, judged by their lengths, form separate C₂₄H₂₀P and CoC₅O₃N₂ groups, and the shortest contact between those is H–H at 2.39 Å. That joins two of one kind of part, and not parts of different kinds. Between atoms other than H it is N–C at 3.02 Å.", "The formation energy is relative to N₂ molecules, H₂ molecules, ferromagnetic fcc Co (lower in r²SCAN+rVV10 than its usual form), graphite, black P (measured enthalpies usually start from red P or else from white P, which lies higher) and O₂ molecules.", "The Co₂P in the mixture lies 40 meV per atom below a measured form, which is in space group Pnma (COD 9009202).", "No moments survive from a start with parallel spins.", "The band gap is indirect, from the zone-boundary point k = (0, 0, 0.5) to a point near k = (0, 0.45, 0.01). The least direct gap lies at a point near k = (0, 0.43, 0). Here k is in the reciprocal axes of the conventional cell."]}, "run_times": {"relaxation_and_ground_state": ["The learned potential PET-OMat, first guess at the structure, which DFT may not use (56 atoms): 45 s on 4 vCPUs (AMD EPYC).", "r²SCAN+rVV10 single point, 4 runs (56 atoms, 18 k-points, spin-polarised): 13 to 20 s each on 16 vCPUs (AMD EPYC), summing to 72 s.", "r²SCAN+rVV10 relaxation, 4 runs (56 atoms): from 16 s (24 k-points, 2 steps) to 54 s (18 k-points, 16 steps) on 16 vCPUs (AMD EPYC), summing to 2.2 min.", "r²SCAN+rVV10 single point with band energies, 2 runs (56 atoms, 24 k-points): 24 s (bands at 38 k-points) and 35 s (bands at 48 k-points) on 16 vCPUs (AMD EPYC).", "Together these used 73 vCPU-minutes."]}}